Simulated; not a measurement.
{"formula": "Sb2Te3", "space_group": "R-3m", "property": "a dopant's or impurity's charge states, levels and formation energy", "of": {"defect": "Cl on Te's site", "site": ["Te", "3a", 0, 0, 0]}, "series": ["Guests on Te's site in Sb2Te3 (R-3m)", "Cl on Te's site in different crystals"], "results": {"r²SCAN+rVV10": {"method": {"name": "r²SCAN+rVV10 supercell at one k-point, searched from several starting structures in PBEsol, corrected for its size, and set against HSE06's band edges, with the energies of the states that are stable or nearly so from a larger supercell of 95 atoms at four k-points", "program": "VASP 6.6.1 for the supercells and the alignment of the band edges, and our DFT code for the host's permittivities, gap in HSE06 and competing phases, with our own scripts for the search, the relaxations and the size correction", "known_error": "As it's run here, 16 levels of single donors were 0.12 eV from measured ones on average, or 39% of their mean depth. It gave no value for 4 more, which may be the harder ones. For impurities of all sorts it missed our pass mark in Ge, since it lacked over a fifth of the levels and it often mistook the change from one guest to another: 29 levels were 24% of the gap off on average, and mostly too high. The tests of the method as it's run here weren't blind: the calculation, and our rules for which values count, were refined after results on those cases had been seen, though nothing was fitted to them. With earlier builds and no larger supercell, a blind test missed our pass mark on 20 donors, whose depths were 0.15 eV from measured ones on average (75% of the mean depth). Formation energies were checked only for 8 interstitial 3d metals in Si, and were 0.43 eV (16%) from measured ones on average, and mostly too low.", "formation_energies": "They are VASP's, all lowered by 0.04 eV, which is our DFT code's difference from it on single points at a charge of +1, each with its own elements. That is because VASP's PAW files here are lighter."}, "values": {"host_band_gap_in_HSE06_eV": 0.43, "stable_charges": [1, 0], "transition_levels": [{"charges": "+1/0", "rests_on": "a hydrogen-like model with r²SCAN's band mass", "above_valence_band_eV": 0.43, "below_conduction_band_eV": 0.0, "kind": "shallow donor"}], "formation_energy_with_fermi_level_at_valence_band_top_eV": {"+1": 0.19, "0": 0.62, "-1": 1.14}, "formation_energy_with_fermi_level_in_mid_gap_eV": 0.4, "growth_for_these_energies": {"favours_the_defect": "most", "chemical_potentials_from_elements_at_0_K_eV": {"Cl": -1.46, "Te": -0.22}, "in_equilibrium_with": ["elemental Sb", "solid SbCl₃ from the Materials Project"]}}, "bader_charges": {"method": "Bader's partition of r²SCAN+rVV10's density in our DFT code, on VASP's structures and spins, in units of e. They are usually much smaller than formal charges.", "by_the_cell's_charge": {"+1": {"guest": -0.68, "atom_that_it_replaces": -0.5, "nearest_neighbours": [{"element": "Sb", "count": 6, "mean_charge": 0.65, "in_the_perfect_crystal": 0.59}]}}}, "second_code": {"method": "Our DFT code repeated the stable states in r²SCAN+rVV10 as single points on VASP's structures and spins, with its own PAW files and its own energies of the elements. It then searched each for a lower electronic state, with the spin free and the atoms held. The structures, the band edges, any change in a larger supercell and any hydrogen-like estimate are taken from the first calculation, so those aren't checked.", "formation_energy_from_the_elements_in_mid_gap": {"VASP_eV": -0.8, "dft_eV": -0.84, "difference_as_percent": -5.1}, "search_by_charge": {"+1": "It found no state more than 0.05 eV lower."}}}, "HSE06": {"method": {"name": "HSE06 supercell at one k-point, with the atoms relaxed from where r²SCAN+rVV10 left them after a search in PBEsol, and corrected for its size, with r²SCAN+rVV10's changes of energy in a larger supercell of 95 atoms at four k-points", "program": "Our DFT code, after the semilocal runs in VASP 6.6.1, with our own scripts for the search, the relaxations and the size correction", "known_error": "As it's run here, 19 levels of single donors were 0.10 eV from measured ones on average, or 32% of their mean depth. It gave no value for 1 more, which may be the harder ones. For impurities of all sorts it missed our pass mark in Ge, since it lacked over a fifth of the levels and it often mistook the change from one guest to another: 30 levels were 24% of the gap off on average, and mostly too high. The tests of the method as it's run here weren't blind: the calculation, and our rules for which values count, were refined after results on those cases had been seen, though nothing was fitted to them. With an earlier build of VASP, no larger supercell and the atoms held, a blind test missed our pass mark on 20 donors, whose depths were 0.13 eV from measured ones on average (59% of the mean depth)."}, "values": {"host_band_gap_eV": 0.47, "stable_charges": [1, 0], "transition_levels": [{"charges": "+1/0", "rests_on": "a hydrogen-like model with r²SCAN's band mass", "above_valence_band_eV": 0.47, "below_conduction_band_eV": 0.0, "kind": "shallow donor"}]}}, "DD-RSH-CAM": {"method": {"name": "DD-RSH-CAM supercell at one k-point, with the atoms relaxed from where r²SCAN+rVV10 left them after a search in PBEsol, and corrected for its size, with r²SCAN+rVV10's changes of energy in a larger supercell of 95 atoms at four k-points", "program": "Our DFT code, after the semilocal runs in VASP 6.6.1, with our own scripts for the search, the relaxations and the size correction", "known_error": "As it's run here, 20 levels of single donors were 0.15 eV from measured ones on average, or 50% of their mean depth, and mostly too deep. For impurities of all sorts it missed our pass mark in Ge, since it lacked over a fifth of the levels and it often mistook the change from one guest to another: 30 levels were 23% of the gap off on average, and mostly too high. The tests of the method as it's run here weren't blind: the calculation, and our rules for which values count, were refined after results on those cases had been seen, though nothing was fitted to them. With an earlier build of VASP, no larger supercell and the atoms held, a blind test missed our pass mark on 17 donors, whose depths were 0.19 eV from measured ones on average (79% of the mean depth)."}, "values": {"host_band_gap_eV": 0.28, "stable_charges": [1, 0], "transition_levels": [{"charges": "+1/0", "rests_on": "a hydrogen-like model with r²SCAN's band mass", "above_valence_band_eV": 0.28, "below_conduction_band_eV": 0.0, "kind": "shallow donor"}]}}}, "agreement": "The functionals r²SCAN+rVV10, HSE06 and DD-RSH-CAM agree that this defect can turn positive (a donor level), and that it is stable at a charge of +1 and 0. A level counts here however deep it is, and needn't dope the crystal. The one level that can be compared is (+1/0): r²SCAN+rVV10, HSE06 and DD-RSH-CAM make it shallow by the same hydrogen-like model, and differ by under 1% of the gap. These results aren't independent: the hybrids start from r²SCAN+rVV10's structures and spins, or from each other's, and try no other charge, and r²SCAN+rVV10 takes HSE06's band edges.", "formation_energy_from_the_elements_in_mid_gap": {"about": "The guest comes from its element at 0 K, and any atom that it replaces returns to its own, so no compound limits their chemical potentials. The Fermi level is in the middle of HSE06's gap, and each method has its own lowest charge there. The elements have r²SCAN's structures and magnetic orders in each method, but for weak moments and moves worth under 0.05 eV, and any change that r²SCAN found in a larger supercell is added in each. Unless it's noted otherwise, the r²SCAN and rev-vdW-DF2 values are VASP's, shifted by our DFT code's difference from it on single points in r²SCAN. The HSE06 value comes from the same code and supercells as its levels, with no dispersion forces. The rev-vdW-DF2 value comes from single points in VASP on r²SCAN's structures and spins, at each charge within 0.5 eV of the lowest in r²SCAN. HSE06's and rev-vdW-DF2's formation energies haven't been checked against measurements.", "r²SCAN+rVV10": {"program": "VASP, shifted towards our DFT code", "charge": 1, "energy_eV": -0.84}, "HSE06": {"program": "our DFT code", "charge": 1, "energy_eV": -0.61, "by_charge_with_fermi_level_at_valence_band_top_eV": {"+1": -0.84}}, "rev-vdW-DF2": {"program": "VASP, shifted towards our DFT code", "charge": 1, "energy_eV": -0.79}, "agreement": {"on_the_sign": "they agree", "spread_eV": 0.23, "spread_as_percent_of_the_mean_size": 31}}, "explaining_quantities": {"about": "These are for the first supercell, and the charges that came out stable, except those whose energy is only an estimate. Each functional relaxes from the last one's structure, and stops once it's predicted to gain under 8 meV more (16 in r²SCAN, after its first step), so distances may be a few hundredths of an Å off its own minimum, or still the last one's. One k-point can split bonds that should be equal, by as much as 6% for a soft centre in a narrow gap, and so a splitting of that size doesn't show a real distortion. A guest's move off its site may be false too. Orbitals are Kohn–Sham ones at the supercell's one k-point, which misses the band edges, and count from that functional's own valence-band top with no correction for the cell's charge, so they aren't transition levels. The nearest atoms needn't all be bonded.", "host_band_edges_on_r²SCAN+rVV10's_structure_with_the_mean_potentials_aligned": {"r²SCAN+rVV10": {"valence_band_top_eV": 0.0, "conduction_band_bottom_eV": 0.26}, "HSE06": {"valence_band_top_eV": -0.16, "conduction_band_bottom_eV": 0.27}}, "host_static_permittivity_in_r²SCAN_principal_values": [32.1, 232.4, 232.4], "r²SCAN+rVV10": {"moments_and_shares": "within VASP's atomic spheres", "nearest_atoms_of_the_replaced_atom_Å": {"Sb": [3.16, 3.16, 3.17, 3.17, 3.17, 3.17]}, "by_charge": {"+1": {"no_atom_moved_in_this_functional": true, "nearest_atoms_Å": {"Sb": [3.18, 3.18, 3.21, 3.22, 3.23, 3.27]}, "guest_off_its_site_Å": 0.02, "largest_move_of_a_host_atom_Å": 0.1, "the_cell's_moment_μB": 0, "highest_filled_orbital": {"eV": -0.3, "percent_on_the_guest": 1}, "lowest_empty_orbital": {"eV": 0.36, "percent_on_the_guest": 1}}}}, "HSE06": {"moments_and_shares": "Hirshfeld's and Voronoi's, in our DFT code", "nearest_atoms_of_the_replaced_atom_Å": {"Sb": [3.15, 3.15, 3.16, 3.16, 3.16, 3.16]}, "by_charge": {"+1": {"nearest_atoms_Å": {"Sb": [3.18, 3.19, 3.21, 3.22, 3.23, 3.26]}, "guest_off_its_site_Å": 0.02, "largest_move_of_a_host_atom_Å": 0.1, "the_cell's_moment_μB": 0, "highest_filled_orbital": {"eV": -0.28, "percent_on_the_guest": 1}, "lowest_empty_orbital": {"eV": 0.63, "percent_on_the_guest": 1}}}}, "DD-RSH-CAM": {"moments_and_shares": "Hirshfeld's and Voronoi's, in our DFT code", "nearest_atoms_of_the_replaced_atom_Å": {"Sb": [3.16, 3.16, 3.17, 3.17, 3.17, 3.17]}, "by_charge": {"+1": {"nearest_atoms_Å": {"Sb": [3.19, 3.19, 3.21, 3.22, 3.23, 3.27]}, "guest_off_its_site_Å": 0.02, "largest_move_of_a_host_atom_Å": 0.1, "the_cell's_moment_μB": 0, "highest_filled_orbital": {"eV": -0.29, "percent_on_the_guest": 1}, "lowest_empty_orbital": {"eV": 0.46, "percent_on_the_guest": 1}}}}}, "structure": {"host": {"relaxed_in": "r²SCAN+rVV10", "relaxed_by": "our DFT code", "cell": {"a": 4.286, "c": 30.922}, "sites": [["Sb", "6c", 0, 0, 0.3973], ["Te", "3a", 0, 0, 0], ["Te", "6c", 0, 0, 0.2145]], "starting_structure": "a measured one from the Crystallography Open Database"}, "defect_in_r²SCAN+rVV10": {"supercell_vectors_Å": [[10.716, -3.712, 0.0], [-4.286, 2.475, -10.307], [0.0, 14.849, 0.0]], "the_16_nearest_atoms_from_the_guest_by_charge_Å": {"+1": [["Sb", 2.15, 1.26, -1.97], ["Sb", -2.16, 1.24, -1.99], ["Sb", 2.15, -1.23, 2.03], ["Sb", -2.16, -1.26, 2.03], ["Sb", 0.01, -2.5, -2.04], ["Sb", -0.01, 2.52, 2.09], ["Te", -2.13, -3.7, 0.03], ["Te", 2.12, 3.7, 0.02], ["Te", 2.14, -3.7, 0.03], ["Te", 4.28, 0.0, 0.03], ["Te", -4.28, 0.01, 0.02], ["Te", -2.15, 3.71, 0.02], ["Te", 0.02, 2.47, -3.66], ["Te", -2.13, -1.26, -3.68], ["Te", -0.02, -2.47, 3.71], ["Te", 2.18, -1.25, -3.68]]}}}, "notes": {"on all the methods": ["Charges from +1 to −1 were calculated, in a supercell of 50 atoms whose images lie 11.3 Å apart. There, at one mean-value k-point, away from Γ, VASP relaxed 42 defect structures with PBEsol, and then, with r²SCAN+rVV10, the best at each charge that the defect held. A relaxation stops, often at its first step in the second functional, once it is predicted to gain under 4 meV more in the first or 8 meV in the second (16 after its first step), and that gain is counted. One that runs out of steps may have up to 50 meV left. The size correction (after Kumagai and Oba) uses a static permittivity of 32 to over 200 by axis. Across a direct gap of only 0.29 eV that permittivity may be too large, and so the correction too small. It may also be unconverged. Of the structures in PBEsol, 16 began from random distortions on the reported site, at charges of +1 and −1, and twelve of these came to no usable end. Where PBEsol left other forms near the best there, the lowest few were relaxed in r²SCAN+rVV10 too. Last, two in PBEsol began from the best structure of a nearby charge. That stage found no clearly lower state that is counted. Each of two sites of Te had its own search through the charges. The numbers here are for the site Te1, on which the defect costs least in r²SCAN+rVV10, to within 0.05 eV, at a charge of −1.", "At a charge of −1 the extra electrons spread widely from each of the search's usual starting structures that settled in PBEsol, whose conduction band lies too low. So four distorted starting structures were relaxed again at a k-point where that band lies 0.31 eV higher. The lowest structure that kept those electrons localised was relaxed in r²SCAN+rVV10 at the usual k-point, and kept them there too.", "The levels on the other site are only for information, and are from r²SCAN+rVV10's energies in the first supercell, counted from HSE06's valence-band top. On Te2 it costs 0.15 eV more in mid-gap, and has (+1/0) shallow, under 0.01 eV from the conduction-band bottom by a hydrogen-like model.", "Only the nearest neighbours are listed, so longer bonds may be left out.", "An element's sites are numbered in the order in which the structure lists them.", "Every value leaves out spin–orbit coupling, which in r²SCAN+rVV10 narrows the host's gap by 0.16 eV (59%).", "The host was relaxed with its symmetry kept. On a coarser k-mesh that both codes took, VASP's gap with the supercell's PAW files differs from our DFT code's in HSE06 by −0.080 eV (−18.4%), and in DD-RSH-CAM by −0.078 eV (−27.9%). The conduction-band bottom is set by our DFT code's gap, so depths below it from VASP's cells would change by as much against VASP's own.", "DD-RSH-CAM's share of exact exchange comes from the electronic permittivity in r²SCAN, and wasn't made self-consistent. Fitted to the screening in the random-phase approximation on r²SCAN's bands, its inverse range is 1.18 Å⁻¹.", "Spin–orbit coupling closes the host's gap in r²SCAN, or nearly does, and may invert its bands, so that gap's change may understate how far the edges move.", "The search can still miss a lower structure. In 91 settled defects of a random sample, twelve further random starting structures at each charge that they held lowered the least energy at some Fermi level by over 0.1 eV in 11, in r²SCAN's first supercell. The median of those falls was 0.4 eV (17% of the gap), and the largest 1.9 eV. Counting unstable charges too, 27 of 424 states fell by over 0.1 eV. This record's values include no such further random structures.", "To scale any error here, 0.1 eV is 23% of this crystal's gap in HSE06. The tests and other runs of ours that the methods' notes cite mostly used earlier builds of the programs."], "on r²SCAN+rVV10": ["Aligned by the mean electrostatic potential, HSE06's valence-band top lies 0.16 eV below r²SCAN+rVV10's, and its conduction-band bottom 0.02 eV above r²SCAN+rVV10's, whose gap is 0.26 eV with the supercell's settings. Unless it is said below, a deep level stays put while those edges move, so its depth changes by that edge's shift.", "With r²SCAN+rVV10, VASP also relaxed the states that are stable or nearly so in a larger supercell, of 95 atoms whose images lie 14.9 Å apart, and corrected them likewise. That changed their energies by −0.02 eV at +1 and +0.08 eV at −1. In that cell they and the perfect crystal were last relaxed with four k-points in place of one, which by itself changed their energies by up to 0.10 eV. The results include those changes, while the structures are the first cell's. Any other charge takes the change of the nearest one that was repeated. Counting from the valence-band top, the first cell alone gave (+1/−1) at 0.43 eV.", "The level (+1/0) is shallow: no deeper state of its electron was found by a search that began in PBEsol, and a hydrogen-like model with a calculated band mass of 0.28 free-electron masses binds it by under 0.01 eV. No negative state was found to be stable in the gap (though the crossing (+1/−1) lies only 0.05 eV inside the conduction band).", "At a charge of +1, it has 6 Sb at 3.18 to 3.27 Å, where Te had 6 Sb at 3.17 Å.", "At a charge of −1 it or the atoms near it can rearrange, but the best such structure that was found misses being stable by 0.09 eV where it comes nearest: it has 5 Sb at 2.87 to 3.46 Å, where Te had 6 Sb at 3.17 Å (of which 1 Sb is now 3.53 Å away), and lies 0.7 Å off the site, and 2 Sb atoms have moved 0.6 to 0.7 Å off their sites.", "Cl₂ is taken as no richer than at 1000 K and 1 bar, and all else is at 0 K.", "The chemical potentials rest on energies at 0 K in r²SCAN+rVV10, by our DFT code, of the elements, the host and any competing phases, each relaxed within its symmetry and searched for lower magnetic states in small cells. Those phases were picked from lists of known and predicted crystals by earlier calculations and learned potentials' estimates, so one may have been missed. Unmeasured cells that seem to be only the host with a little of the guest weren't counted.", "The potentials depend on a compound that is made of molecules, and is counted as a solid at 0 K. If it's a gas in a real growth, the defect's cost could differ by an eV or more."], "on HSE06": ["Our DFT code then relaxed the perfect cell and three of the defect's structures in HSE06, on the same lattice but without dispersion forces. The perfect cell's atoms moved by up to 0.04 Å, which gained 0.04 eV, and the defect's structures were given the same moves beforehand. The valence-band top and the gap of 0.47 eV are HSE06's by our DFT code for the crystal's own cell, whose atoms were relaxed likewise, but on a k-mesh and with its symmetry kept. That widened the gap by 0.04 eV.", "At each structure's end our DFT code searched for a lower electronic state, with the net spin free. The atoms were held in that search, so it can miss a state that is lower only once they have moved. For the states that count it found none more than 0.03 eV lower.", "With r²SCAN+rVV10, VASP also relaxed the states that are stable or nearly so in a larger supercell, of 95 atoms whose images lie 14.9 Å apart, and corrected them likewise. That changed their energies by −0.02 eV at +1 and +0.08 eV at −1. In that cell they and the perfect crystal were last relaxed with four k-points in place of one, which by itself changed their energies by up to 0.10 eV. HSE06 wasn't run in that cell, and its energies at those charges are given the same changes. Any other charge takes the change of the nearest one that was repeated.", "As the Fermi level rises through the gap, the defect's charge goes from +1 to 0. (+1/0) is shallow: no deeper state of its electron was found, and a hydrogen-like model with a calculated band mass of 0.28 free-electron masses binds it by under 0.01 eV. No negative state was found to be stable in the gap (though the crossing (+1/−1) lies only 0.01 eV inside the conduction band).", "Counting from the valence-band top, the study from r²SCAN+rVV10's energies, in HSE06's gap of 0.43 eV on r²SCAN's structure, has (+1/0) shallow, under 0.01 eV from the conduction-band bottom by a hydrogen-like model.", "At a charge of +1, it has 6 Sb at 3.18 to 3.26 Å, where Te had 6 Sb at 3.16 Å.", "At a charge of −1 it can rearrange, but the best such structure that was found misses being stable by 0.02 eV where it comes nearest: it has 5 Sb at 2.86 to 3.46 Å, where Te had 6 Sb at 3.16 Å (of which 1 Sb is now 3.58 Å away), and lies 0.7 Å off the site, and 2 Sb atoms have moved 0.6 to 0.8 Å off their sites.", "In HSE06 some of the charge is in a band at a charge of 0, so that state is left out.", "The defect's own relaxation in HSE06 gained 0.01 eV at +1 and 0.04 eV at −1.", "These further numbers aren't settled. A state at a charge of 0 isn't counted, since some of the charge is in a band. If it is counted, then by HSE06's own states, at +1, 0 and −1, (+1/0) lies 0.11 eV inside the conduction band. The energy of so spread an electron depends on the cell. At its one k-point, the perfect crystal's lowest empty level lies 0.14 eV above the conduction-band bottom, and the electron gains up to 0.08 eV by exchange with itself.", "A shallow level's depth isn't the hybrid's own, since the model takes the mass and permittivity that the study in r²SCAN used."], "on DD-RSH-CAM": ["Our DFT code then relaxed the perfect cell and three of the defect's structures in DD-RSH-CAM, on the same lattice but without dispersion forces. The perfect cell's atoms moved by up to 0.01 Å, which gained 0.00 eV, and the defect's structures were given the same moves beforehand. The valence-band top and the gap of 0.28 eV are DD-RSH-CAM's by our DFT code for the crystal's own cell, whose atoms were relaxed likewise, but on a k-mesh and with its symmetry kept. That hardly changed the gap. DD-RSH-CAM's share of exact exchange falls from 100% at short range to 3% at long range, which is the inverse of the crystal's electronic permittivity, and is half way between at 0.4 Å.", "At each structure's end our DFT code searched for a lower electronic state, with the net spin free. The atoms were held in that search, so it can miss a state that is lower only once they have moved. For the states that count it found none more than 0.03 eV lower.", "With r²SCAN+rVV10, VASP also relaxed the states that are stable or nearly so in a larger supercell, of 95 atoms whose images lie 14.9 Å apart, and corrected them likewise. That changed their energies by −0.02 eV at +1 and +0.08 eV at −1. In that cell they and the perfect crystal were last relaxed with four k-points in place of one, which by itself changed their energies by up to 0.10 eV. DD-RSH-CAM wasn't run in that cell, and its energies at those charges are given the same changes. Any other charge takes the change of the nearest one that was repeated.", "As the Fermi level rises through the gap, the defect's charge goes from +1 to 0. (+1/0) is shallow: no deeper state of its electron was found, and a hydrogen-like model with a calculated band mass of 0.28 free-electron masses binds it by under 0.01 eV. No negative state was found to be stable in the gap (though the crossing (+1/−1) lies only 0.09 eV inside the conduction band).", "Counting from the valence-band top, the study from r²SCAN+rVV10's energies, in HSE06's gap of 0.4 eV, has (+1/0) shallow, under 0.01 eV from the conduction-band bottom by a hydrogen-like model.", "At a charge of +1, it has 6 Sb at 3.19 to 3.27 Å, where Te had 6 Sb at 3.17 Å.", "At a charge of −1 it can rearrange, but the best such structure that was found misses being stable by 0.18 eV where it comes nearest: it has 5 Sb at 2.87 to 3.47 Å, where Te had 6 Sb at 3.17 Å (of which 1 Sb is now 3.56 Å away), and lies 0.7 Å off the site, and 2 Sb atoms have moved 0.6 to 0.7 Å off their sites.", "In DD-RSH-CAM some of the charge is in a band at a charge of 0, so that state is left out.", "The defect's own relaxation in DD-RSH-CAM gained 0.01 eV at +1 and 0.02 eV at −1.", "These further numbers aren't settled. A state at a charge of 0 isn't counted, since some of the charge is in a band. If it is counted, then by DD-RSH-CAM's own states, at +1, 0 and −1, (+1/0) lies 0.15 eV inside the conduction band. The energy of so spread an electron depends on the cell. At its one k-point, the perfect crystal's lowest empty level lies 0.15 eV above the conduction-band bottom, and the electron gains up to 0.05 eV by exchange with itself.", "A shallow level's depth isn't the hybrid's own, since the model takes the mass and permittivity that the study in r²SCAN used."]}, "run_times": ["HSE06 single point, with a search for lower states, in our DFT code (50 atoms): 1,339 s on 8 vCPUs (Intel Xeon).", "HSE06 relaxation, with a search for lower states, in our DFT code, 4 runs (50 atoms): 292 to 1,080 s each on 8 vCPUs (AMD EPYC, Intel Xeon).", "HSE06 band edges of the host in our DFT code, 2 runs (5 atoms): 10 to 24 s each on 16 vCPUs (AMD EPYC, Intel Xeon).", "HSE06 relaxation of the host's own cell in our DFT code (5 atoms): 22 s on 8 vCPUs (Intel Xeon).", "DD-RSH-CAM single point, with a search for lower states, in our DFT code (50 atoms): 412 s on 8 vCPUs (AMD EPYC).", "DD-RSH-CAM relaxation, with a search for lower states, in our DFT code, 4 runs (50 atoms): 526 to 1,465 s each on 8 vCPUs (AMD EPYC, Intel Xeon).", "DD-RSH-CAM band edges of the host in our DFT code, 2 runs (5 atoms): 15 to 34 s each on 16 vCPUs (AMD EPYC, Intel Xeon).", "DD-RSH-CAM relaxation of the host's own cell in our DFT code (5 atoms): 43 s on 8 vCPUs (Intel Xeon).", "HSE06 single point of a reference in our DFT code, 2 runs (2 to 3 atoms): 5 to 32 s each on 8 vCPUs (AMD EPYC).", "r²SCAN+rVV10 single point, with a search for lower states, in our DFT code, 2 runs (50 atoms): 55 to 81 s each on 8 vCPUs (AMD EPYC, Intel Xeon).", "r²SCAN+rVV10 single point of a reference in our DFT code, 2 runs (2 to 3 atoms): 5 to 9 s each on 8 vCPUs (Intel Xeon)."]}